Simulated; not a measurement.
{"formula": "Co2As2O7", "space_group": "P-1", "property": "magnetic ordering temperature, exchange couplings and magnons", "method": {"name": "r²SCAN+U (U = 2.3 eV on Co) fit to collinear orders' energies, with a classical Monte Carlo", "program": "The DFT code and UppASD 6.0.2", "known_error": "On oxides and fluorides with a U it was mostly too low, and came within a quarter of the measured ordering temperature for 7 of 9 in our first test but only 1 of 11 in a second, where it gave 0.1 to 2 times the measured one, and it was far too high for a ferromagnetic iodide."}, "notes": ["These values belong to the calculated collinear order, which may well not be the real one, and another order would have others.", "The couplings are from the energies of collinear orders, with the relaxed crystal held. 24 runs were made, in cells of up to 110 atoms. The k-meshes have 12 to 18 points.", "The magnons are from linear spin-wave theory without anisotropy.", "The Curie–Weiss temperature is much rougher than an ordering temperature, and can have the wrong sign where couplings compete.", "A coupling's neighbours are the number of such pairs that an atom of its first site has, on average.", "With the same couplings, quantum spins S would have mean-field and Curie–Weiss temperatures (S + 1)/S times as large as these classical ones.", "With a U the couplings and magnons may still be too strong. Classical spins order too low, which can hide that in the temperature.", "An element's sites are numbered as they come in the structure.", "The remaining notes are on the crystal's structure and ground state.", "In our tests on oxides, the gap in r²SCAN with a U missed measured ones by 0.5 eV on average, and was about as often too wide as too narrow.", "r²SCAN+U can choose the wrong magnetic order, or give one to a crystal that really has none."], "caution": "Some of these results are doubtful; see the notes after them.", "values": {"neel_temperature_K": 12, "mean_field_temperature_K": 31, "curie_weiss_temperature_K": -31, "model_keeps_the_order": true, "magnon_bandwidth_meV": 5.8, "fastest_magnon_speed_km_per_s": 2.2, "slowest_magnon_speed_km_per_s": 0.7, "mean_spins_with_what_they_induce_μB": {"Co1": 3.0, "Co2": 3.0, "Co3": 3.0, "Co4": 3.0, "Co5": 3.0}, "chief_couplings": [{"pair": "Co3–Co3", "distance_Å": 3.18, "neighbours": 1, "spins": "opposed", "J_meV": -3.08}, {"pair": "Co3–Co3", "distance_Å": 3.42, "neighbours": 1, "spins": "opposed", "J_meV": -3.69}, {"pair": "Co1–Co4", "distance_Å": 3.31, "neighbours": 1, "spins": "opposed", "J_meV": -2.08}, {"pair": "Co3–Co5", "distance_Å": 3.33, "neighbours": 1, "spins": "opposed", "J_meV": -2.03}, {"pair": "Co1–Co5", "distance_Å": 3.33, "neighbours": 1, "spins": "opposed", "J_meV": -1.04}, {"pair": "Co1–Co5", "distance_Å": 3.88, "neighbours": 1, "spins": "opposed", "J_meV": -4.58}, {"pair": "Co2–Co4", "distance_Å": 3.34, "neighbours": 1, "spins": "opposed", "J_meV": -3.63}, {"pair": "Co2–Co4", "distance_Å": 4.85, "neighbours": 1, "spins": "opposed", "J_meV": -1.63}, {"pair": "Co2–Co2", "distance_Å": 3.41, "neighbours": 1, "spins": "opposed", "J_meV": -2.73}]}, "structure": {"cell": {"a": 5.338, "b": 7.686, "c": 16.084, "alpha": 82.45, "beta": 88.45, "gamma": 85.25}, "sites": [["Co", "2i", 0.0933, 0.7395, 0.2391], ["Co", "2i", 0.1184, 0.818, 0.563], ["Co", "2i", 0.2734, 0.392, 0.039], ["Co", "2i", 0.3463, 0.4011, 0.3668], ["Co", "2i", 0.4952, 0.0322, 0.1621], ["As", "2i", 0.0135, 0.7341, 0.775], ["As", "2i", 0.1965, 0.3776, 0.5761], ["As", "2i", 0.2084, 0.8214, 0.0268], ["As", "2i", 0.3781, 0.3887, 0.8285], ["As", "2i", 0.3782, 0.965, 0.3687], ["O", "1a", 0, 0, 0], ["O", "2i", 0.0593, 0.6267, 0.3611], ["O", "2i", 0.0522, 0.643, 0.0239], ["O", "2i", 0.0841, 0.2565, 0.3248], ["O", "2i", 0.0955, 0.5054, 0.7933], ["O", "2i", 0.153, 0.3288, 0.4797], ["O", "2i", 0.1434, 0.9413, 0.4398], ["O", "2i", 0.2145, 0.2459, 0.1519], ["O", "2i", 0.2658, 0.8384, 0.781], ["O", "2i", 0.248, 0.1947, 0.8256], ["O", "2i", 0.2816, 0.8387, 0.1266], ["O", "2i", 0.2756, 0.9536, 0.2711], ["O", "2i", 0.3374, 0.5668, 0.5738], ["O", "2i", 0.4037, 0.5567, 0.2457], ["O", "2i", 0.4114, 0.223, 0.6271], ["O", "2i", 0.4374, 0.4595, 0.9202], ["O", "2i", 0.4537, 0.8697, 0.6132], ["O", "2i", 0.4539, 0.8364, 0.9604]], "relaxed_in": "r²SCAN+U (U = 2.3 eV on Co)", "starting_structure": "a measured one from the Crystallography Open Database"}, "ground_state": {"method": "r²SCAN+U", "program": "dft", "energy_above_hull_meV_per_atom": 14, "magnetic_order": "antiferromagnetic", "kind_of_order_is_decided_in_this_method": false}, "notes_on_the_results": {"notes": ["They are fitted to E = −Σ J e·e over pairs of unit vectors, so a positive J favours parallel spins. There are 16 couplings, out to 5.2 Å, which take in those of longer bonds. Of the couplings, 7 are too small to tell from none, and taken as none. The fit has no separate term for 2 bonds within that reach, the shortest at 5.18 Å, so their couplings are either missing or taken in by others. The fit misses the energies by 0.29 meV per spin, where those energies span 8.1 meV per spin. So large a misfit could hide weak couplings that matter, so the results are rough.", "All of one atom's couplings add up to: Co1 +7.69, Co2 +8.00, Co3 +8.80, Co4 +7.34, Co5 +7.65 meV. In such a sum each counts as positive where it favours this order. In the model, parallel spins lie 7.9 meV per spin above this order, with the structure held.", "In the model this order is stable against every small turn, so no spiral, canting or other order lies lower.", "In one direction its order has next to no stiffness, since its layers or chains are hardly coupled or since couplings cancel, and a lone layer or chain of such spins never quite orders. So the Monte Carlo's figure is only an estimate: the temperature at which the order spreads across the finite sample that was simulated, or across one of its layers. Whether and where the real crystal orders would depend on its anisotropy and on quantum fluctuations, which are left out.", "The remaining notes are on the crystal's structure and ground state.", "The magnetic order is undecided, since the lowest states are too close to rank with confidence.", "The electrons with a U may settle in several states, and the search for others didn't end, so a lower one may have been missed."]}, "run_times": {"this_property": ["r²SCAN+U single point, 24 runs (spin-polarised): from 37 s (55 atoms, 18 k-points) to 4.8 min (110 atoms, 12 k-points) on 16 vCPUs, summing to 34 min.", "UppASD, classical Heisenberg Monte Carlo temperature scan with the model's ground state and spin waves (20 spins and 30 couplings per cell, supercells of some thousands of spins): 28 s on 16 vCPUs (AMD EPYC).", "Together these used 9.2 vCPU-hours."]}}